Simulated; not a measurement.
{"formula": "Ba7Au2N2", "space_group": "C2/m", "property": "relaxed structure and formation energy", "method": {"name": "r²SCAN", "program": "dft", "known_error": "On alloys and other crystals with few anions or none in our tests, it missed measured formation enthalpies by 0.05 eV per atom and volumes by 1.5% on average. Its competing phases and elements may have used any of our builds. Put on one zero, their energies agreed within 0.13 meV per atom in nine of ten, but about one magnetic run in fifty ended in another state."}, "notes": ["A learned potential took the relaxation's first steps, and DFT finished it. No distortion of lower symmetry was looked for, except any that an order of spins or orbitals brings, so the crystal may be unstable against one.", "The values with spin–orbit coupling rest on a further run, with no atom moved and the spins started along c. All the others leave it out.", "The hull is built from a list of measured and predicted phases of these elements, in the same method. Most of those were relaxed by a learned potential and then loosely by DFT, which in a few left the potential's cell as it was.", "In our tests the cohesive energies of 22 transition metals missed by 0.4 eV per atom on average, and a compound carries its elements' errors in proportion.", "The states at the Fermi level are averaged over about 0.1 eV.", "A label such as Ba1 counts that element's sites, in the structure's order.", "The formation energy is relative to bcc Ba, fcc Au and N₂ molecules.", "Our list of phases has no other structure of this formula, so none was compared."], "caution": "Some of these results are doubtful; see the notes after them.", "values": {"formation_energy_eV_per_atom": -0.526, "energy_above_hull_meV_per_atom": 95, "cohesive_energy_eV_per_atom": 3.31, "band_gap_eV": 0.0, "states_at_fermi_level_per_eV_per_atom": 0.65, "unenhanced_sommerfeld_coefficient_mJ_per_K2_per_mol_of_atoms": 1.54, "density_g_per_cm3": 4.76, "volume_Å3_per_atom": 43.89, "magnetic_order": "ferromagnetic", "kind_of_order_is_decided_in_this_method": false, "net_moment_μB_per_formula_unit": 0.4, "formation_energy_with_spin_orbit_eV_per_atom": -0.518, "band_gap_with_spin_orbit_eV": 0.0, "states_at_fermi_level_with_spin_orbit_per_eV_per_atom": 0.67, "dimensions_of_bonding": 3, "is_polar": false, "nearest_neighbours_Å": {"Ba–N": 2.52, "Ba–Au": 3.32}, "neighbours": {"Ba1": "2 N at 2.73 Å (180° apart)", "Ba2": "2 N at 2.53 and 3.20 Å and 2 Au at 3.34 Å", "Ba3": "1 N at 2.52 Å and 2 Au at 3.32 and 3.35 Å", "Au": "6 Ba (2 at 3.32, 2 at 3.34 and 2 at 3.35 Å)", "N": "5 Ba (4 at 2.52 to 2.73 and 1 at 3.20 Å) [NBa₅ trigonal bipyramid]"}, "shortest_distances_of_other_pairs_Å": {"Ba–Ba": 3.73}, "lowest_mixture_of_other_formulas": [{"formula": "Ba2N", "space_group": "R-3m", "share_of_atoms": 0.545, "formation_energy_eV_per_atom": -0.59, "structure_is_from": "the Materials Project"}, {"formula": "Ba3Au2", "space_group": "R-3", "share_of_atoms": 0.455, "formation_energy_eV_per_atom": -0.657, "structure_is_from": "the Materials Project"}], "energy_above_that_mixture_meV_per_atom": 95}, "structure": {"cell": {"a": 9.313, "b": 13.637, "c": 7.719, "beta": 99.95}, "sites": [["Ba", "2a", 0, 0, 0], ["Ba", "4i", 0.4142, 0, 0.2012], ["Ba", "8j", 0.2257, 0.1571, 0.7206], ["Au", "4h", 0, 0.3234, 0.5], ["N", "4i", 0.265, 0, 0.8938]], "relaxed_in": "r²SCAN", "before_relaxation": {"source": "a calculated one from the Alexandria database", "space_group": "C2/m", "cell": {"a": 9.895, "b": 13.558, "c": 7.671, "beta": 101.23}, "sites": [["Ba", "2a", 0, 0, 0], ["Ba", "4i", 0.4038, 0, 0.2066], ["Ba", "8j", 0.2342, 0.1578, 0.7205], ["Au", "4h", 0, 0.3173, 0.5], ["N", "4i", 0.249, 0, 0.9002]]}}, "notes_on_the_results": {"notes": ["The magnetic order is undecided, since no order with opposed spins was tried. DFT often gives a metal weak moments that the real one lacks, so this one's may not be real."]}, "run_times": {"relaxation_and_ground_state": ["The learned potential PET-MAD, first guess at the structure, which DFT may not use (11 atoms): 12 s on 4 vCPUs (AMD EPYC).", "r²SCAN single point, 2 runs (11 atoms): 19 s (80 k-points, light settings) and 43 s (3×3×3 k-mesh, spin-polarised) on 4 vCPUs.", "r²SCAN single point, 2 runs (11 atoms, 80 k-points, spin-polarised, light settings): 25 to 27 s each on 16 vCPUs (Intel Xeon).", "r²SCAN relaxation, 4 runs (11 atoms): from 31 s (80 k-points, 7 steps) to 4.8 min (80 k-points, spin-polarised, 10 steps) on 16 vCPUs (Intel Xeon), summing to 8.6 min.", "r²SCAN single point with band energies (11 atoms, 216 k-points, bands at 159 k-points, spin-polarised): 75 s on 16 vCPUs (AMD EPYC).", "r²SCAN single point with density of states (11 atoms, 48 k-points, 384-point k-mesh for the density of states, spin-polarised): 43 s on 16 vCPUs (AMD EPYC).", "r²SCAN+SOC single point with density of states (11 atoms, 48 k-points, 384-point k-mesh for the density of states): 2.1 min on 16 vCPUs (AMD EPYC).", "Together these used 3.7 vCPU-hours."]}}